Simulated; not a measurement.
{"formula": "Ba2PaWO6", "space_group": "Fm-3m", "property": "orbital make-up of the electronic states", "method": {"name": "r²SCAN+U (U = 3 eV on W), with Löwdin's projections of the states", "program": "our DFT code", "known_error": "In our tests on eleven compounds of Cr to Ni, VASP's U, which acts on other orbitals than our DFT code's, gave the d states 1 to 9 points more of the valence edge, in one made the lowest empty state another band's, and moved the d states' centre up by up to 0.4 eV and the anion's p down by up to 0.6 in the five where those were compared, while another choice of orbitals often changes a share by 10 to 60% of itself."}, "notes": ["Our DFT code projects the states on free atoms' orbitals, made orthogonal by Löwdin's method, and our own script averages over energy, so counts and shares are approximate.", "A shell's centre is the mean energy of the middle 80% of its filled states, over all its element's atoms, and its marks are the means around their 10% and 90% points. Its count includes its share of the bonds, so a formally empty shell has one too.", "What a shell has below the lowest energy that is counted, as in the 2s bands of N, O and F, is left out, so its count can be short.", "Energies are from the valence-band top, and states are counted down to −12 eV, or −17 for Ba 5p. A shell may have gaps between its marks, so its centre is a mean and needn't be a level. Weight in a distant band can pull a mark far out, and the centre too.", "The U lowers the filled states of the shell that it acts on and raises the empty ones, so these figures depend on its size.", "In reality the 5f states of Pa are much changed by spin–orbit coupling and by correlation, which are left out, so their figures are only a rough guide.", "The shares of the highest filled and the lowest empty state are means over any states that are degenerate with them. Those within 0.3 eV can differ, since a flatter band nearby can outweigh that state.", "The rest of the states lies in shells that aren't named, such as most elements' outer s, or in no orbital, as between the atoms. Most metals' empty p shells aren't projected on, so their neighbours' counts and shares take in part of that weight.", "The empty d shell of Ba is projected on for the shares, and not for the counts.", "The d shells of Ba and Pa are wide enough to take in part of the neighbours' states, so their weight in the filled states can be too high.", "These states are calculated without spin–orbit coupling, which would split Ba 5p and W 5d.", "The remaining notes are on the crystal's structure and ground state.", "Few compounds of Pa have been made, so a missing competing phase is likelier than usual.", "The gap in r²SCAN+U may be too narrow, but a U on Mo or W can also open a gap in a crystal that is really a metal.", "The magnetic orders were compared without spin–orbit coupling, which is strong on W, and can change which is lowest.", "r²SCAN+U can choose the wrong magnetic order, or give one to a crystal that really has none."], "caution": "The crystal's structure or ground state is in some doubt; see the notes after the results.", "structure": {"cell": {"a": 8.565}, "sites": [["Ba", "8c", 0.25, 0.25, 0.25], ["Pa", "4a", 0, 0, 0], ["W", "4b", 0.5, 0.5, 0.5], ["O", "24e", 0.2532, 0, 0]], "relaxed_in": "r²SCAN+U (U = 3 eV on W)", "starting_structure": "a calculated one from the Alexandria database"}, "values": {"filled_shells": {"Ba 5p": {"electrons_per_atom": 5.9, "centre_eV": -13.69, "lower_mark_eV": -13.9, "upper_mark_eV": -13.2}, "Pa 6d": {"electrons_per_atom": 1.7, "centre_eV": -5.35, "lower_mark_eV": -6.5, "upper_mark_eV": -3.0}, "Pa 5f": {"electrons_per_atom": 1.6, "centre_eV": -4.16, "lower_mark_eV": -5.3, "upper_mark_eV": -1.5}, "W 5d": {"electrons_per_atom": 3.9, "centre_eV": -3.28, "lower_mark_eV": -6.3, "upper_mark_eV": -0.6}, "O 2p": {"electrons_per_atom": 4.9, "centre_eV": -4.53, "lower_mark_eV": -6.2, "upper_mark_eV": -3.1}}, "shares_within_0.3_eV_of_the_valence_band_top_percent": {"W 5d": 60, "O 2p": 34, "Pa 5f": 4, "Ba 5d": 1, "the rest": 1}, "shares_within_0.3_eV_of_the_conduction_band_bottom_percent": {"Pa 5f": 96, "Ba 5d": 3, "the rest": 1}, "shares_of_the_highest_filled_state_percent": {"W 5d": 61, "O 2p": 37, "the rest": 1}, "shares_of_the_lowest_empty_state_percent": {"Pa 5f": 95, "Ba 5d": 5}}, "ground_state": {"method": "r²SCAN+U", "program": "our DFT code", "energy_above_hull_meV_per_atom": 78, "magnetic_order": "antiferromagnetic"}, "notes_on_the_results": {"notes": ["The highest energy at which Ba 5p holds most of the states is −13.48 eV, and the next band begins 6.20 eV above that.", "The remaining notes are on the crystal's structure and ground state.", "The lowest calculated mixture of competing phases rests on the fitted energy of W, with which that metal's compounds are usually off by 0.1 eV for each of its atoms, and seldom by over 0.3. Alloys and other metal-rich compounds of W are left out in r²SCAN+U, and one of them might lower the mixture."]}, "run_times": {"this_property": ["Our DFT code, r²SCAN+U single point with density of states, 2 runs (20 atoms, 48 k-points, 567-point k-mesh for the density of states, spin-polarised): 41 to 48 s each on 16 vCPUs (AMD EPYC).", "Of these, the runs added for the analysis of the shells (methods run: r²SCAN+U) used 11 vCPU-minutes.", "Of these, the runs added for the analysis of the band edges (methods run: r²SCAN+U) used 13 vCPU-minutes.", "A calculation may also rest on runs that weren't added for it."]}}